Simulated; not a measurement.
{"material": "amorphous SiO₂/largely crystalline HfO₂ with an oxide layer of 75% C and 25% Ag", "family": "dipole layers between amorphous silica and largely crystalline hafnia", "design": {"dopant": "C", "codopant": "Ag", "share": 25}, "added_cations_1e14_per_cm2": {"Ag": 1.81, "C": 5.44}, "method": "Learned potentials made this structure. NEP89 quenched the two films, and PET-MAD relaxed them, and then, with every mass set to 25 u, melted the middle of the stack at 5000 K, held it at 3200 K for 4.5 ps, cooled it to 1400 K in 9 ps and then to 100 K, and relaxed it. r²SCAN at 500 eV (PAW, Γ point, dipole correction) then relaxed it for up to 12 steps, towards 0.12 eV/Å. Atoms tagged 0 stayed where the potentials put them, and those tagged 2 moved as one body. The undoped stacks' and crystalline oxides' values were calculated beforehand in the DFT code, with the same PAW files. A threshold shift is the vacuum step of a blank, which is the same stack with a layer of HfO₂, less this stack's. In trials with C alone, no chain of bonds joined the silica to the hafnia in 12 of 16 cells. The shift of such a cell is that of two separate faces with the oxide between them, and not of a bonded gate stack. About half of the carbon was free CO₂.", "check_against_measurements": "This method missed its check: for six elements, differences between mean shifts were 0.32 V off, where 0.25 was allowed and predicting no change gives 0.44. That supports a large change's direction, and not its size. The other quantities are unchecked. No measured shift was compared for Ag. No measured shift was compared for C.", "limits": "There is no silicon channel, gate metal or fixed charge, and the layer was put at the interface by hand. The potentials have no explicit long-range electrostatics. PET-MAD's energies favour large dipoles more than r²SCAN's do, so it probably exaggerates differences between layers. The slab's free faces can set its gap. The melt's height is fixed by an assumed volume for each oxide, which the added thickness mostly repeats.", "note": "This is one small glass. Its step scatters from glass to glass by 0.6 to 1.2 V, depending on the layer, so only the mean of many is a prediction. A state's shares are as the DFT code divides it among the atoms, and another division would give other shares.", "zero_of_the_shifts": "The blank only adds HfO₂ to HfO₂, which should shift nothing, yet its vacuum step lies 0.26 ± 0.05 V from that of the stack with no layer, for an unknown cause. So the zero of these shifts is unsure by about that much, and those from the blank were mostly more negative than the measured ones.", "threshold_shift_of_all_cells_V": {"mean": -0.97, "standard_error": 0.121, "cells": 117, "mean_from_the_stack_with_no_layer": -0.696}, "r2SCAN": {"vacuum_step_hafnia_less_silica_eV": -2.387, "slab_gap_eV": 3.282, "highest_filled_state_shares": {"O": 0.77, "Si": 0.04, "Hf": 0.0, "C": 0.01, "Ag": 0.18}, "lowest_empty_state_shares": {"O": 0.47, "Si": 0.0, "Hf": 0.4, "C": 0.03, "Ag": 0.09}, "threshold_shift_V": 0.747, "largest_force_left_eV_per_angstrom": 1.802, "dopants": {"Ag": {"effective_coordination_number": 3.92, "oxygen_bond_angstrom": 2.344, "share_of_its_oxygens_on_Si": 0.14, "share_of_its_oxygens_on_Hf": 0.57}, "C": {"effective_coordination_number": 2.33, "oxygen_bond_angstrom": 1.202, "share_of_its_oxygens_on_Si": 0.0, "share_of_its_oxygens_on_Hf": 0.43}}, "Si_O_Si_bridges": 48, "oxygens_on_one_Si": 1, "O_O_bonds": 0}, "HSE06_on_that_structure": {"vacuum_step_hafnia_less_silica_eV": -2.483, "slab_gap_eV": 4.422}, "structure_from_the_learned_potentials": {"cell_angstrom": [10.5, 10.5, 30.0], "elements": "O O Si O Si O Si O O O O Si O Si O O Si O O O O O O Si O O O O Si O O O Si Si Si O O Si O O Si O Si O O Si Si O O Si O Si Si O Si Si O O O O O O O O O O O Si O O Si Si O O Hf Hf O O O Hf Hf O O O O Hf Hf O Hf O Hf Hf O O O O O O O Hf Hf O O O O O O O O O Hf Hf O O O Hf Hf O O Hf O Hf O O O O Hf O Hf Hf O Hf Hf O O O O O Hf O Hf O O O O O O C O C O Ag C O O C O O O Ag C O C O O", "tags": "000011001110110101010000001100001000010110110011101011110100011001001010111221221112122122212111212211112111122112121222212221112221122212121221111111111111111111111", "positions_angstrom": [[2.664, 7.051, 7.535], [5.564, 3.476, 8.007], [6.219, 0.589, 7.037], [2.446, 10.055, 8.947], [4.298, 4.048, 11.901], [8.63, 10.007, 9.834], [6.163, 3.412, 6.506], [1.375, 8.033, 5.503], [7.939, 9.327, 12.118], [6.683, 6.654, 10.138], [10.105, 8.176, 11.822], [8.824, 4.387, 7.324], [4.877, 5.632, 11.919], [6.292, 1.951, 13.46], [7.292, 1.156, 8.149], [0.648, 5.595, 11.396], [5.41, 6.345, 6.013], [4.099, 7.1, 9.89], [6.736, 7.254, 5.704], [0.409, 9.994, 10.389], [0.376, 8.959, 7.754], [8.032, 5.595, 8.004], [9.531, 3.603, 8.565], [0.558, 3.048, 8.587], [3.46, 4.846, 8.585], [6.916, 9.828, 6.302], [5.169, 3.096, 12.959], [6.274, 0.18, 10.449], [0.179, 8.973, 6.156], [4.008, 6.889, 5.319], [3.392, 2.081, 8.607], [5.607, 4.732, 5.689], [1.074, 4.0, 11.476], [7.649, 8.38, 6.494], [3.836, 6.4, 8.462], [9.908, 4.815, 6.184], [5.872, 1.86, 6.04], [9.47, 9.752, 11.26], [5.21, 6.528, 7.611], [1.27, 7.666, 9.833], [9.064, 2.076, 11.97], [7.77, 8.082, 8.105], [5.31, 6.949, 10.973], [9.294, 6.74, 9.876], [9.162, 8.438, 5.857], [3.307, 0.58, 7.984], [7.904, 6.793, 9.07], [9.689, 0.604, 12.237], [10.28, 3.207, 12.165], [0.934, 4.253, 6.078], [2.625, 3.986, 12.12], [4.21, 3.451, 8.871], [7.623, 0.75, 9.692], [5.928, 0.42, 12.95], [1.106, 9.19, 9.202], [6.413, 9.79, 11.824], [0.987, 2.714, 5.457], [4.618, 3.444, 10.44], [1.383, 4.032, 7.608], [1.86, 5.415, 5.445], [4.829, 0.07, 7.733], [1.198, 3.223, 10.049], [8.323, 2.01, 10.496], [2.594, 0.757, 6.53], [7.766, 3.491, 6.525], [7.805, 2.401, 12.984], [0.278, 0.039, 5.649], [2.464, 6.873, 5.915], [5.498, 8.384, 11.77], [0.528, 1.597, 7.838], [0.117, 7.0, 10.753], [1.073, 1.298, 6.308], [4.878, 5.426, 18.886], [2.414, 6.916, 20.409], [8.726, 5.349, 20.553], [2.408, 8.775, 24.261], [0.938, 8.778, 22.867], [10.202, 5.454, 19.094], [8.909, 8.786, 22.66], [2.41, 1.773, 24.26], [8.564, 8.878, 20.603], [9.992, 10.398, 20.971], [7.532, 7.089, 20.875], [1.262, 0.026, 24.681], [6.058, 1.645, 18.375], [2.409, 5.271, 24.258], [10.326, 3.524, 23.145], [2.407, 4.133, 19.736], [7.663, 5.276, 24.245], [3.707, 7.024, 24.63], [5.072, 7.025, 23.155], [6.198, 3.765, 19.078], [3.706, 0.024, 24.636], [7.774, 3.343, 20.228], [9.746, 8.654, 18.951], [0.344, 3.408, 17.14], [8.909, 1.775, 22.663], [4.663, 8.76, 18.962], [0.941, 5.274, 22.862], [5.07, 0.025, 23.157], [3.752, 5.232, 20.572], [4.659, 10.401, 20.961], [7.46, 0.221, 20.747], [1.729, 9.299, 19.479], [3.655, 8.779, 22.674], [7.376, 5.515, 19.024], [10.04, 7.083, 21.04], [5.087, 3.728, 20.882], [7.214, 3.692, 17.247], [6.184, 8.776, 22.861], [5.073, 3.524, 23.154], [0.691, 3.639, 19.202], [10.109, 3.595, 20.969], [6.187, 1.773, 22.868], [8.768, 0.923, 18.4], [10.328, 7.026, 23.143], [3.417, 8.773, 20.518], [8.96, 7.028, 24.613], [6.516, 0.023, 24.679], [7.662, 8.777, 24.246], [8.912, 5.277, 22.66], [6.119, 7.112, 19.381], [1.262, 3.525, 24.681], [8.958, 0.028, 24.623], [3.658, 1.772, 22.674], [1.15, 7.156, 17.416], [0.185, 10.413, 18.439], [0.494, 9.16, 16.684], [7.664, 1.774, 24.25], [10.324, 0.028, 23.148], [3.707, 3.521, 24.63], [5.946, 10.442, 19.467], [9.005, 1.658, 20.492], [6.187, 5.276, 22.86], [6.517, 3.529, 24.676], [1.265, 7.023, 24.676], [4.854, 7.09, 20.998], [8.957, 3.527, 24.616], [0.748, 7.317, 19.415], [3.658, 5.271, 22.674], [7.497, 1.864, 16.779], [0.94, 1.776, 22.865], [6.518, 7.027, 24.674], [7.14, 8.854, 19.038], [6.054, 7.008, 16.963], [7.754, 6.147, 14.436], [7.98, 5.301, 12.289], [5.156, 6.689, 16.285], [0.619, 1.217, 16.806], [0.391, 7.884, 16.652], [6.407, 1.851, 15.105], [8.843, 5.344, 16.784], [7.178, 9.45, 15.298], [0.427, 1.693, 19.463], [10.04, 7.287, 15.912], [3.179, 2.446, 16.444], [6.309, 8.819, 14.894], [8.042, 10.085, 15.762], [3.332, 2.446, 17.6], [9.917, 8.079, 13.937], [10.45, 2.282, 16.623], [4.276, 6.382, 15.619], [7.861, 5.717, 13.354], [9.362, 2.273, 15.952], [3.039, 2.457, 15.3]]}, "structure_after_r2SCAN": {"cell_angstrom": [10.5, 10.5, 30.0], "elements": "O O Si O Si O Si O O O O Si O Si O O Si O O O O O O Si O O O O Si O O O Si Si Si O O Si O O Si O Si O O Si Si O O Si O Si Si O Si Si O O O O O O O O O O O Si O O Si Si O O Hf Hf O O O Hf Hf O O O O Hf Hf O Hf O Hf Hf O O O O O O O Hf Hf O O O O O O O O O Hf Hf O O O Hf Hf O O Hf O Hf O O O O Hf O Hf Hf O Hf Hf O O O O O Hf O Hf O O O O O O C O C O Ag C O O C O O O Ag C O C O O", "tags": "000011001110110101010000001100001000010110110011101011110100011001001010111221221112122122212111212211112111122112121222212221112221122212121221111111111111111111111", "positions_angstrom": [[2.664, 7.051, 7.535], [5.564, 3.476, 8.007], [6.219, 0.589, 7.037], [2.446, 10.055, 8.947], [4.21, 4.124, 11.854], [8.592, 9.967, 9.895], [6.163, 3.412, 6.506], [1.375, 8.033, 5.503], [7.783, 9.399, 12.161], [6.642, 6.69, 10.13], [10.011, 8.249, 11.85], [8.824, 4.387, 7.324], [4.822, 5.686, 11.895], [6.149, 2.002, 13.343], [7.292, 1.156, 8.149], [0.558, 5.633, 11.419], [5.41, 6.345, 6.013], [4.051, 7.137, 9.872], [6.736, 7.254, 5.704], [0.415, 10.086, 10.355], [0.376, 8.959, 7.754], [8.032, 5.595, 8.004], [9.531, 3.603, 8.565], [0.558, 3.048, 8.587], [3.46, 4.846, 8.585], [6.916, 9.828, 6.302], [5.077, 3.188, 12.908], [6.236, 0.208, 10.397], [0.179, 8.973, 6.156], [4.008, 6.889, 5.319], [3.392, 2.081, 8.607], [5.607, 4.732, 5.689], [0.993, 4.05, 11.468], [7.649, 8.38, 6.494], [3.836, 6.4, 8.462], [9.908, 4.815, 6.184], [5.872, 1.86, 6.04], [9.54, 9.771, 11.254], [5.21, 6.528, 7.611], [1.211, 7.709, 9.885], [9.012, 2.079, 11.964], [7.77, 8.082, 8.105], [5.261, 6.987, 10.94], [9.242, 6.751, 9.91], [9.162, 8.438, 5.857], [3.307, 0.58, 7.984], [7.882, 6.792, 9.068], [9.633, 0.604, 12.261], [10.218, 3.214, 12.162], [0.934, 4.253, 6.078], [2.557, 4.069, 12.086], [4.21, 3.451, 8.871], [7.622, 0.736, 9.679], [5.739, 0.474, 12.868], [1.098, 9.208, 9.2], [6.266, 9.841, 11.78], [0.987, 2.714, 5.457], [4.59, 3.468, 10.438], [1.383, 4.032, 7.608], [1.86, 5.415, 5.445], [4.829, 0.07, 7.733], [1.159, 3.244, 10.063], [8.316, 1.995, 10.477], [2.594, 0.757, 6.53], [7.766, 3.491, 6.525], [7.699, 2.386, 12.932], [0.278, 0.039, 5.649], [2.464, 6.873, 5.915], [5.398, 8.426, 11.736], [0.528, 1.597, 7.838], [0.037, 7.068, 10.81], [1.073, 1.298, 6.308], [4.24, 5.526, 18.714], [1.772, 6.988, 20.158], [8.087, 5.433, 20.385], [1.753, 8.88, 24.089], [0.282, 8.883, 22.696], [9.584, 5.53, 18.924], [8.253, 8.891, 22.488], [1.755, 1.878, 24.088], [7.918, 8.969, 20.448], [9.356, 10.496, 20.806], [6.885, 7.167, 20.73], [0.607, 0.132, 24.51], [5.443, 1.744, 18.257], [1.754, 5.376, 24.086], [9.671, 3.63, 22.973], [1.82, 4.138, 19.552], [7.008, 5.382, 24.073], [3.052, 7.129, 24.459], [4.417, 7.131, 22.983], [5.56, 3.848, 18.9], [3.051, 0.13, 24.464], [7.13, 3.444, 20.085], [9.108, 8.753, 18.819], [-0.204, 3.493, 16.982], [8.254, 1.881, 22.491], [4.027, 8.837, 18.786], [0.286, 5.379, 22.69], [4.415, 0.13, 22.986], [3.108, 5.32, 20.384], [4.016, 10.477, 20.783], [6.818, 0.316, 20.584], [1.105, 9.388, 19.284], [2.999, 8.884, 22.503], [6.738, 5.606, 18.866], [9.409, 7.182, 20.858], [4.454, 3.848, 20.722], [6.721, 3.73, 17.171], [5.529, 8.882, 22.69], [4.418, 3.63, 22.983], [0.076, 3.728, 19.049], [9.472, 3.714, 20.813], [5.531, 1.879, 22.696], [8.169, 0.973, 18.282], [9.672, 7.131, 22.972], [2.784, 8.847, 20.333], [8.304, 7.134, 24.441], [5.861, 0.129, 24.508], [7.006, 8.882, 24.075], [8.257, 5.383, 22.488], [5.488, 7.197, 19.234], [0.607, 3.631, 24.51], [8.302, 0.134, 24.451], [3.003, 1.878, 22.502], [0.272, 7.323, 17.151], [-0.415, 10.494, 18.328], [-0.398, 9.342, 16.498], [7.009, 1.88, 24.079], [9.669, 0.134, 22.976], [3.051, 3.626, 24.459], [5.313, 10.523, 19.302], [8.358, 1.764, 20.343], [5.531, 5.382, 22.689], [5.862, 3.634, 24.504], [0.61, 7.128, 24.504], [4.2, 7.189, 20.831], [8.302, 3.632, 24.444], [0.079, 7.384, 19.194], [3.003, 5.377, 22.503], [6.976, 1.895, 16.72], [0.285, 1.882, 22.694], [5.863, 7.133, 24.503], [6.503, 8.924, 18.913], [5.499, 6.997, 16.749], [6.974, 5.603, 14.382], [7.923, 5.235, 12.26], [4.706, 6.39, 16.127], [0.213, 1.325, 16.77], [-0.514, 8.07, 16.423], [6.104, 1.938, 14.967], [8.316, 5.401, 16.625], [5.583, 9.502, 15.492], [-0.233, 1.808, 19.338], [9.113, 7.498, 15.693], [2.897, 3.021, 15.956], [4.848, 8.944, 14.822], [6.316, 10.032, 16.213], [3.261, 3.207, 17.051], [8.419, 8.5, 13.951], [9.971, 2.322, 16.523], [3.939, 5.806, 15.494], [7.441, 5.407, 13.311], [8.881, 2.204, 15.876], [2.525, 2.842, 14.877]]}, "run_times": ["melt and quench of 2 cells with the learned potential PET-MAD, 64 runs (165 atoms): 2,186 to 5,695 s each on 4 vCPUs (AMD EPYC, Intel Xeon).", "r²SCAN relaxation, 126 runs (165 atoms): 220 to 1,682 s each on 16 vCPUs (AMD EPYC, Intel Xeon).", "HSE06 single point, 4 runs (165 atoms): 579 to 944 s each on 16 vCPUs (AMD EPYC, Intel Xeon)."]}